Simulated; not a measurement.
{"material": "amorphous SiO₂/largely crystalline HfO₂ with an oxide layer of 75% Ca and 25% Zr", "family": "dipole layers between amorphous silica and largely crystalline hafnia", "design": {"dopant": "Ca", "codopant": "Zr", "share": 25}, "added_cations_1e14_per_cm2": {"Ca": 5.44, "Zr": 1.81}, "method": "Learned potentials made this structure. NEP89 quenched the two films, and PET-MAD relaxed them, and then, with every mass set to 25 u, melted the middle of the stack at 5000 K, held it at 3200 K for 4.5 ps, cooled it to 1400 K in 9 ps and then to 100 K, and relaxed it. r²SCAN at 500 eV (PAW, Γ point, dipole correction) then relaxed it for up to 12 steps, towards 0.12 eV/Å. Atoms tagged 0 stayed where the potentials put them, and those tagged 2 moved as one body. The undoped stacks' and crystalline oxides' values were calculated beforehand in the DFT code, with the same PAW files. A threshold shift is the vacuum step of a blank, which is the same stack with a layer of HfO₂, less this stack's.", "check_against_measurements": "This method missed its check: for six elements, differences between mean shifts were 0.32 V off, where 0.25 was allowed and predicting no change gives 0.44. That supports a large change's direction, and not its size. The other quantities are unchecked. No measured shift was compared for Ca. No measured shift was compared for Zr.", "limits": "There is no silicon channel, gate metal or fixed charge, and the layer was put at the interface by hand. The potentials have no explicit long-range electrostatics. PET-MAD's energies favour large dipoles more than r²SCAN's do, so it probably exaggerates differences between layers. The slab's free faces can set its gap. The melt's height is fixed by an assumed volume for each oxide, which the added thickness mostly repeats.", "note": "This is one small glass. Its step scatters from glass to glass by 0.6 to 1.2 V, depending on the layer, so only the mean of many is a prediction. A state's shares are as the DFT code divides it among the atoms, and another division would give other shares.", "zero_of_the_shifts": "The blank only adds HfO₂ to HfO₂, which should shift nothing, yet its vacuum step lies 0.26 ± 0.05 V from that of the stack with no layer, for an unknown cause. So the zero of these shifts is unsure by about that much, and those from the blank were mostly more negative than the measured ones.", "threshold_shift_of_all_cells_V": {"mean": -0.646, "standard_error": 0.07, "cells": 127, "mean_from_the_stack_with_no_layer": -0.382}, "r2SCAN": {"vacuum_step_hafnia_less_silica_eV": -1.171, "slab_gap_eV": 3.918, "highest_filled_state_shares": {"O": 0.93, "Si": 0.0, "Hf": 0.05, "Zr": 0.0, "Ca": 0.02}, "lowest_empty_state_shares": {"O": 0.4, "Si": 0.0, "Hf": 0.6, "Zr": 0.0, "Ca": 0.0}, "threshold_shift_V": 0.068, "largest_force_left_eV_per_angstrom": 0.119, "dopants": {"Ca": {"effective_coordination_number": 4.76, "oxygen_bond_angstrom": 2.346, "share_of_its_oxygens_on_Si": 0.64, "share_of_its_oxygens_on_Hf": 0.36}, "Zr": {"effective_coordination_number": 5.2, "oxygen_bond_angstrom": 2.091, "share_of_its_oxygens_on_Si": 0.4, "share_of_its_oxygens_on_Hf": 0.4}}, "Si_O_Si_bridges": 42, "oxygens_on_one_Si": 12, "O_O_bonds": 0}, "structure_from_the_learned_potentials": {"cell_angstrom": [10.5, 10.5, 29.0], "elements": "O Si O Si O O Si Si O Si O Si O O O O Si O O O O Si Si O O O Si O O O O O Si O O O O Si O O O O Si O O Si Si Si O O O Si O O Si O O O O O O Si Si O O O O O Si Si Si Si O O O O O Hf O Hf O Hf O O O O Hf O O O Hf O O O Hf Hf O O O O O Hf O O O Hf O O O O O Hf Hf Hf Hf Hf Hf O O Hf O O O O Hf Hf O Hf O O Hf O Hf O O O O Hf Hf Hf O O O O Zr O Zr Ca Ca O Ca O O O O O Ca O O Ca Ca O", "tags": "110001111000001110101000011001101010100010010100000011001001111111111100121211121111221212211211111221221222122112122122212212122222111122121211111111111111111111", "positions_angstrom": [[2.707, 3.448, 12.869], [6.235, 2.609, 11.298], [5.775, 4.204, 5.685], [0.482, 7.724, 6.329], [7.397, 4.171, 7.695], [2.669, 3.859, 10.135], [5.61, 10.287, 11.096], [4.212, 2.345, 16.245], [6.985, 3.585, 12.349], [7.151, 4.893, 6.248], [1.87, 5.605, 8.564], [2.647, 4.184, 8.574], [4.549, 8.046, 6.587], [10.038, 4.964, 7.56], [6.864, 2.639, 9.805], [7.114, 8.165, 13.649], [5.859, 7.088, 10.04], [0.224, 9.252, 5.784], [7.388, 7.71, 9.926], [6.677, 8.81, 7.699], [6.15, 1.089, 11.922], [1.114, 0.074, 6.237], [10.056, 5.0, 5.929], [2.691, 8.866, 8.49], [0.391, 0.531, 7.605], [4.595, 7.032, 13.825], [3.002, 2.887, 11.374], [0.072, 7.45, 7.904], [1.223, 1.496, 5.456], [10.265, 5.966, 10.106], [2.119, 1.533, 11.053], [8.544, 4.627, 5.424], [3.344, 9.076, 9.952], [0.797, 4.043, 5.448], [0.196, 10.452, 11.958], [3.434, 2.932, 5.74], [6.796, 10.146, 9.996], [5.918, 7.465, 7.218], [4.088, 4.281, 7.839], [10.306, 6.548, 5.446], [4.653, 2.984, 11.345], [8.363, 1.619, 7.79], [0.286, 5.98, 8.585], [0.736, 5.575, 12.679], [2.669, 10.062, 6.29], [7.98, 4.643, 13.224], [9.507, 0.617, 8.413], [7.537, 9.067, 9.045], [5.611, 6.534, 8.51], [2.092, 7.518, 6.277], [8.942, 9.605, 8.517], [4.738, 3.371, 6.643], [0.07, 2.69, 12.041], [10.032, 1.237, 9.841], [7.131, 2.637, 8.18], [1.788, 3.089, 7.702], [8.692, 5.678, 12.174], [5.706, 2.26, 7.413], [6.842, 6.506, 6.281], [6.95, 5.388, 14.186], [4.195, 10.45, 10.287], [0.453, 1.406, 11.192], [5.77, 7.653, 12.892], [4.526, 8.001, 10.109], [5.878, 6.546, 11.589], [1.476, 8.965, 13.618], [5.368, 9.184, 12.272], [2.138, 8.842, 10.986], [0.992, 9.016, 12.104], [10.145, 6.247, 11.711], [1.808, 2.898, 6.065], [3.081, 8.616, 6.924], [10.38, 8.234, 18.508], [1.988, 9.0, 23.571], [0.148, 5.35, 17.915], [5.488, 8.997, 23.567], [5.304, 7.879, 19.726], [0.37, 6.586, 19.502], [9.054, 0.154, 19.882], [3.739, 2.6, 23.134], [7.987, 3.653, 16.592], [3.6, 1.369, 19.385], [3.557, 10.437, 17.995], [4.72, 2.325, 17.858], [3.741, 4.069, 21.743], [7.24, 4.068, 21.752], [5.615, 4.31, 17.805], [1.997, 6.556, 23.516], [2.038, 7.81, 19.676], [0.238, 4.072, 21.755], [7.237, 2.595, 23.138], [0.389, 2.032, 14.819], [5.596, 0.385, 19.704], [8.987, 6.556, 23.523], [3.653, 6.541, 19.378], [0.299, 1.534, 19.271], [3.613, 5.014, 17.876], [7.444, 8.574, 18.564], [1.971, 5.346, 19.947], [1.992, 3.748, 23.563], [7.242, 1.343, 21.552], [5.224, 9.192, 18.12], [3.746, 6.598, 21.557], [0.23, 1.346, 21.557], [3.712, 7.851, 17.805], [5.491, 5.187, 22.04], [0.236, 9.318, 21.758], [7.241, 6.596, 21.561], [6.95, 5.867, 17.702], [3.737, 9.318, 21.751], [8.986, 3.747, 23.571], [8.923, 4.144, 18.259], [1.735, 4.09, 17.3], [3.739, 7.849, 23.144], [1.858, 9.171, 18.159], [0.238, 7.851, 23.151], [8.988, 5.188, 22.047], [1.93, 0.19, 19.919], [5.489, 1.304, 23.503], [7.238, 7.848, 23.148], [3.737, 1.343, 21.552], [0.375, 0.188, 17.75], [7.24, 9.315, 21.753], [5.49, 6.554, 23.517], [9.035, 9.536, 17.692], [0.236, 2.6, 23.141], [6.925, 3.321, 18.951], [5.489, 10.432, 22.034], [0.24, 6.598, 21.566], [8.986, 8.999, 23.575], [1.986, 10.435, 22.04], [5.486, 3.746, 23.564], [7.021, 6.842, 19.489], [5.889, 9.023, 16.334], [4.418, 1.104, 15.268], [8.888, 5.717, 19.827], [1.986, 1.308, 23.508], [8.986, 10.435, 22.041], [7.476, 1.434, 19.393], [1.991, 5.188, 22.041], [5.009, 3.731, 15.837], [8.984, 1.305, 23.514], [2.059, 2.639, 19.054], [5.443, 5.352, 19.809], [9.034, 2.198, 15.638], [8.094, 0.91, 17.523], [0.782, 3.75, 13.709], [7.179, 7.196, 15.727], [4.895, 4.656, 13.681], [8.168, 0.789, 14.615], [2.378, 7.268, 14.889], [1.8, 8.89, 16.253], [10.419, 2.868, 17.483], [9.19, 2.735, 19.693], [9.125, 3.833, 14.069], [10.268, 7.902, 11.918], [6.109, 10.367, 14.563], [1.569, 4.838, 15.422], [8.928, 8.682, 15.965], [2.004, 0.429, 15.303], [9.155, 9.348, 13.885], [2.607, 2.499, 16.361]]}, "structure_after_r2SCAN": {"cell_angstrom": [10.5, 10.5, 29.0], "elements": "O Si O Si O O Si Si O Si O Si O O O O Si O O O O Si Si O O O Si O O O O O Si O O O O Si O O O O Si O O Si Si Si O O O Si O O Si O O O O O O Si Si O O O O O Si Si Si Si O O O O O Hf O Hf O Hf O O O O Hf O O O Hf O O O Hf Hf O O O O O Hf O O O Hf O O O O O Hf Hf Hf Hf Hf Hf O O Hf O O O O Hf Hf O Hf O O Hf O Hf O O O O Hf Hf Hf O O O O Zr O Zr Ca Ca O Ca O O O O O Ca O O Ca Ca O", "tags": "110001111000001110101000011001101010100010010100000011001001111111111100121211121111221212211211111221221222122112122122212212122222111122121211111111111111111111", "positions_angstrom": [[2.676, 3.395, 12.816], [6.209, 2.539, 11.268], [5.775, 4.204, 5.685], [0.482, 7.724, 6.329], [7.397, 4.171, 7.695], [2.663, 3.852, 10.127], [5.571, 10.24, 11.072], [4.073, 2.076, 15.936], [6.979, 3.51, 12.289], [7.151, 4.893, 6.248], [1.87, 5.605, 8.564], [2.647, 4.184, 8.574], [4.549, 8.046, 6.587], [10.038, 4.964, 7.56], [6.85, 2.596, 9.788], [7.036, 8.015, 13.515], [5.865, 7.076, 10.014], [0.224, 9.252, 5.784], [7.39, 7.711, 9.928], [6.677, 8.81, 7.699], [6.1, 1.033, 11.909], [1.114, 0.074, 6.237], [10.056, 5.0, 5.929], [2.691, 8.866, 8.49], [0.391, 0.531, 7.605], [4.473, 6.893, 13.655], [2.979, 2.839, 11.332], [0.072, 7.45, 7.904], [1.223, 1.496, 5.456], [10.269, 5.895, 10.098], [2.105, 1.49, 10.977], [8.544, 4.627, 5.424], [3.341, 9.054, 9.942], [0.797, 4.043, 5.448], [0.166, 10.408, 11.802], [3.434, 2.932, 5.74], [6.779, 10.133, 9.992], [5.918, 7.465, 7.218], [4.088, 4.281, 7.839], [10.306, 6.548, 5.446], [4.633, 2.939, 11.311], [8.363, 1.619, 7.79], [0.286, 5.98, 8.585], [0.725, 5.588, 12.713], [2.669, 10.062, 6.29], [7.952, 4.555, 13.175], [9.507, 0.617, 8.413], [7.537, 9.067, 9.045], [5.611, 6.534, 8.51], [2.092, 7.518, 6.277], [8.942, 9.605, 8.517], [4.738, 3.371, 6.643], [0.063, 2.695, 11.933], [9.999, 1.284, 9.801], [7.131, 2.637, 8.18], [1.788, 3.089, 7.702], [8.682, 5.604, 12.15], [5.706, 2.26, 7.413], [6.842, 6.506, 6.281], [6.886, 5.279, 14.107], [4.164, 10.439, 10.266], [0.44, 1.394, 11.123], [5.673, 7.538, 12.799], [4.542, 8.003, 10.072], [5.839, 6.443, 11.506], [1.378, 8.914, 13.506], [5.308, 9.11, 12.218], [2.131, 8.749, 10.946], [0.935, 8.974, 11.993], [10.131, 6.188, 11.696], [1.808, 2.898, 6.065], [3.081, 8.616, 6.924], [10.312, 7.944, 18.255], [1.924, 8.637, 23.23], [0.027, 5.05, 17.604], [5.424, 8.635, 23.226], [5.258, 7.556, 19.434], [0.293, 6.27, 19.179], [8.997, -0.189, 19.54], [3.675, 2.237, 22.792], [7.793, 3.323, 16.384], [3.53, 1.037, 19.054], [3.469, 10.125, 17.66], [4.637, 2.003, 17.528], [3.677, 3.707, 21.402], [7.177, 3.706, 21.41], [5.638, 3.957, 17.44], [1.933, 6.194, 23.175], [1.987, 7.436, 19.372], [0.174, 3.71, 21.414], [7.174, 2.233, 22.797], [0.305, 1.829, 14.594], [5.518, 0.042, 19.369], [8.924, 6.193, 23.182], [3.629, 6.203, 19.042], [0.222, 1.21, 18.965], [3.627, 4.692, 17.559], [7.393, 8.232, 18.207], [1.894, 4.967, 19.534], [1.928, 3.386, 23.222], [7.179, 0.98, 21.211], [5.15, 8.893, 17.844], [3.683, 6.235, 21.216], [0.167, 0.984, 21.216], [3.67, 7.539, 17.514], [5.427, 4.824, 21.698], [0.172, 8.955, 21.417], [7.178, 6.233, 21.22], [6.934, 5.549, 17.407], [3.673, 8.955, 21.41], [8.923, 3.384, 23.23], [8.835, 3.822, 18.008], [1.706, 3.845, 17.18], [3.676, 7.486, 22.803], [1.805, 8.821, 17.884], [0.174, 7.488, 22.81], [8.925, 4.825, 21.706], [1.862, -0.146, 19.593], [5.426, 0.941, 23.162], [7.175, 7.485, 22.806], [3.674, 0.98, 21.211], [0.334, -0.104, 17.418], [7.177, 8.952, 21.412], [5.426, 6.191, 23.176], [9.003, 9.255, 17.422], [0.173, 2.237, 22.8], [6.831, 2.969, 18.695], [5.426, 10.069, 21.693], [0.177, 6.236, 21.225], [8.923, 8.636, 23.234], [1.923, 10.072, 21.699], [5.422, 3.383, 23.223], [6.961, 6.522, 19.175], [5.833, 8.822, 16.076], [4.218, 0.81, 14.986], [8.821, 5.373, 19.528], [1.923, 0.945, 23.167], [8.923, 10.073, 21.7], [7.398, 1.104, 19.082], [1.928, 4.826, 21.7], [4.944, 3.399, 15.499], [8.921, 0.942, 23.173], [1.986, 2.308, 18.774], [5.41, 5.021, 19.484], [8.951, 1.945, 15.414], [8.044, 0.619, 17.215], [0.746, 3.621, 13.683], [7.164, 7.03, 15.582], [4.832, 4.544, 13.511], [8.09, 0.601, 14.334], [2.163, 6.974, 14.547], [1.687, 8.501, 16.017], [10.322, 2.575, 17.24], [9.094, 2.394, 19.43], [9.089, 3.729, 14.003], [10.208, 7.856, 11.808], [6.021, 10.21, 14.382], [1.535, 4.668, 15.306], [8.928, 8.458, 15.678], [1.86, 0.124, 15.148], [9.035, 9.173, 13.628], [2.486, 2.295, 16.107]]}, "run_times": ["melt and quench of 2 cells with the learned potential PET-MAD, 64 runs (162 atoms): 1,955 to 5,903 s each on 4 vCPUs (AMD EPYC, Intel Xeon).", "r²SCAN relaxation, 127 runs (162 atoms): 81 to 926 s each on 16 vCPUs (AMD EPYC, Intel Xeon).", "HSE06 single point, 4 runs (162 atoms): 489 to 983 s each on 16 vCPUs (AMD EPYC, Intel Xeon)."]}